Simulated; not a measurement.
{"formula": "Fe2GeO4", "space_group": "I4_1/a", "property": "surface energy and band edges", "of": {"face": "(1 1 0)", "terminations": ["Ge, with Fe2O4 at 1.05 Å beneath it as cut", "Fe2O4, with Ge at 1.05 Å beneath it as cut"]}, "method": {"name": "r²SCAN+U (U = 2.5 eV on Fe) on a slab", "program": "dft", "known_error": "Magnets with a gap are untested, and on ten faces of other crystals ionisation energies were on average 0.8 eV too low in r²SCAN and 0.4 eV off in HSE06, and up to 1.7 and 1.1 too low. No slab in those tests had a U."}, "notes": ["Those differ slightly, which adds to the error of any difference between the runs, and can by itself fail a check.", "The slab was started in the crystal's magnetic order, and no other was tried at the face.", "The band edges are the crystal's own, and leave out the face's states in the gap, which either side may hold.", "The moments are sizes, for each element's outermost atoms, however deep those lie. Each is within a sphere whose radius is about 0.4 of its atom's shortest bond, so a change in that bond at the face changes the value by that alone.", "The cut breaks 11.2 Fe–O (2.11 to 2.15 Å) and 5.6 Ge–O (1.78 Å) bonds per nm², for the two new faces together.", "The slab's two sides differ, so its energy and stress are their means, and any pair of numbers is in the order of the terminations.", "The slab is bare and stoichiometric. A learned potential (PET-OMat) chose its cut and starting positions, from which r²SCAN+U relaxed it, with its middle held. A reconstruction may have been missed.", "The remaining notes are on the crystal's structure and ground state.", "In our tests on oxides, the gap in r²SCAN with a U missed measured ones by 0.5 eV on average, and was about as often too wide as too narrow.", "r²SCAN+U can choose the wrong magnetic order, or give one to a crystal that really has none.", "With a U, an order of the d orbitals can distort a crystal far more than it really does."], "caution": "Some of these results are doubtful; see the notes after them.", "values": {"mean_surface_energy_J_per_m2": 1.21, "ionisation_energy_eV": [4.39, 5.19], "electron_affinity_eV": [2.74, 3.55], "filled_surface_states_above_valence_top_eV": 0.44, "empty_surface_states_below_conduction_bottom_eV": 0.61, "mean_tensile_surface_stress_averaged_over_directions_N_per_m": 1.8, "outer_atoms_move_out_from_slab_middle_A": [{"Ge": 0.07}, {"O": {"least": -0.14, "greatest": -0.03}, "Fe": -0.18}], "moment_within_spheres_of_topmost_atoms_μB": [{"Fe": 3.41}, {"Fe": 3.85}], "their_moment_within_spheres_in_the_crystal_μB": [{"Fe": 3.48}, {"Fe": 3.48}]}, "structure": {"origin_choice": 2, "cell": {"a": 5.953, "c": 8.469}, "sites": [["Fe", "8c", 0, 0, 0], ["Ge", "4b", 0, 0.25, 0.625], ["O", "16f", 0.0054, 0.0062, 0.7463]], "relaxed_in": "r²SCAN+U (U = 2.5 eV on Fe)", "starting_structure": "a measured one from the Crystallography Open Database", "slab": {"atoms": 84, "thickness_A": 25.2, "surface_cell": {"a": 5.97, "b": 5.97, "gamma": 89.7}}}, "ground_state": {"method": "r²SCAN+U", "program": "dft", "energy_above_hull_meV_per_atom": 0, "magnetic_order": "antiferromagnetic"}, "notes_on_the_results": {"notes": ["A calculation of the band edges in HSE06 failed.", "In the slab's middle, the orbitals that have a U started from the crystal's own filling. Near its faces they went on from a thinner slab's, which had started from that too. The free atoms were slightly shaken. Some or all of the outer Fe ions ended in another filling than the crystal's. The outer ions' other fillings weren't searched, and one may lie lower.", "Another cut of this face gives 1.18 J/m², as the mean of its two sides.", "The remaining notes are on the crystal's structure and ground state.", "The crystal's structure is within 0.1 Å of space group Fd-3m.", "The crystal's relaxation began in space group Fd-3m with 14 atoms in the primitive cell, and didn't keep that symmetry.", "Learned potentials relaxed some other structures of this formula and put them higher, and DFT didn't calculate them, so one may still be lower.", "The lowest calculated mixture of competing phases rests on the fitted energy of Fe, with which that metal's compounds are usually off by 0.1 eV for each of its atoms, and seldom by over 0.3. Alloys and other metal-rich compounds of Fe are left out in r²SCAN+U, and one of them might lower the mixture."]}, "run_times": {"this_property": ["The learned potential PET-OMat, first guess at the structure, which DFT may not use (28 atoms): 8 s on 4 vCPUs (Intel Xeon).", "The learned potential PET-OMat, screening and relaxations of candidate slabs, 4 runs: from 91 s (at most 96 atoms, 1 face) to 7.9 min (at most 200 atoms, 7 faces) on 16 vCPUs (AMD EPYC), summing to 16 min.", "r²SCAN+U single point, 28 runs (spin-polarised): from 18 s (28 atoms, 54 k-points) to 31 min (140 atoms, 8 k-points, cell with vacuum) on 16 vCPUs (AMD EPYC), summing to 2.7 h.", "r²SCAN+U single point, 2 runs (140 atoms, spin-polarised, cell with vacuum): 63 min (49 k-points) and 1.9 h (60 k-points) on 32 vCPUs.", "r²SCAN+U relaxation in a fixed cell, 16 runs (spin-polarised): from 84 s (28 atoms, 40 k-points, 5 steps) to 23 min (84 atoms, 6 k-points, cell with vacuum, 13 steps) on 16 vCPUs (AMD EPYC), summing to 2.6 h.", "r²SCAN+U single point with band energies, 6 runs (spin-polarised): from 15 s (28 atoms, 30 k-points, bands at 1 k-point) to 20 min (140 atoms, 16 k-points, bands at 20 k-points, cell with vacuum) on 16 vCPUs (AMD EPYC), summing to 62 min.", "HSE06 single point with band energies (28 atoms, 30 k-points, bands at 3 k-points, spin-polarised): 2.8 min on 16 vCPUs (AMD EPYC).", "PBEsol+U single point, 2 runs (28 atoms, 8 k-points, spin-polarised): 8 to 13 s each on 4 vCPUs (Intel Xeon).", "PBEsol+U search for the lowest filling of the orbitals (28 atoms, 8 k-points, spin-polarised, light settings): 75 s on 4 vCPUs (Intel Xeon).", "HSE06 single point with band energies (28 atoms, 30 k-points, bands at 3 k-points, spin-polarised): 12 min on 16 vCPUs (AMD EPYC).", "HSE06 single point, with its SCF unconverged, 2 runs (84 atoms, 4 k-points, spin-polarised, cell with vacuum): 24 to 35 min each on 32 vCPUs (AMD EPYC).", "HSE06 single point, with its SCF unconverged, 4 runs (56 atoms, 9 k-points, spin-polarised, cell with vacuum): 9.7 to 21 min each on 16 vCPUs (AMD EPYC), summing to 61 min.", "r²SCAN+U single point (84 atoms, 100 k-points, spin-polarised, cell with vacuum): 3.4 h on 32 vCPUs (Intel Xeon).", "Together these used 358 vCPU-hours.", "These runs were for 7 cuts of its faces together."]}}